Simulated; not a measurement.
{"property": "binding energies and charge levels of a defect pair", "host": "wurtzite AlN", "formula": "AlN", "space_group": "P6_3mc", "defect": "Li on a site of Al next to Ti on a site of Al", "symbol": "Li_Al–Ti_Al", "method": "The defects' values and the gaps are calculated by DFT, and not measured. The main ones are the hybrid HSE06's, with PBE0's and r²SCAN's beside them where those were obtained. The program is the DFT code, a plane-wave PAW code, at 420 eV, with one mean-value k-point in each supercell. In every functional the cell is held at r²SCAN's lattice, and the host's sites and the distances between them are r²SCAN's. At each charge r²SCAN relaxed many starts in the small cell (sites, bonds made or broken, spins and random moves), and the best of those in the main cell. HSE06 then relaxed the best few at the charges that might be stable, with further starts where a carrier might settle on one atom. PBE0, whose gap is wider, relaxed HSE06's lowest states again. Charged cells have Kumagai and Oba's correction (Phys. Rev. B 89, 195205), by our own code, with the static permittivity. Band edges are the perfect crystal's in the same functional, a hybrid's from a coarse mesh plus r²SCAN's change to a fine one, and they aren't shifted to the measured gap. As a check of the size, r²SCAN's lowest structures were relaxed again in the large cell. There is no spin–orbit coupling, dispersion term or vibrational energy. Each run's spin is collinear and fixed. Open shells with no net spin were tried only on dangling bonds in a covalent crystal, or where some moments had turned over by themselves. Holes on separate anions were mostly tried only with parallel spins, so their net spin is undecided.", "known_error": "Against 60 measured levels of pairs, most of them in Si and none a deep one in an oxide, this method's HSE06 missed by 0.09 eV on average and by at most 0.42, so close levels or spins may be in the wrong order, and 14 of the 60 came out metastable or at or beyond a band's edge. Against 18 measured binding energies HSE06 missed by 0.21 eV on average and by at most 0.74, nearly always binding too strongly. Other functionals' values weren't checked against measurements. Levels in wide-gap oxides and nitrides are probably less sure, since they move with the share of exact exchange. The large cell moved about 95% of r²SCAN's levels and bindings by 0.09 eV or less, though it tends to move a layered host's further. Searching 61 defects again, with three times the random moves, found a lower state in HSE06 for 5 of them, by 0.2 to 0.5 eV, and at 7 of 183 stable charges.", "definitions": "The two parts are nearest neighbours of their kinds of site, and an interstitial lies beside its partner or on an atom beside it. A binding energy is the separate parts' energy less the pair's, so it's positive where they attract. At a fixed charge the parts share it in the cheapest way that their counted states allow, which may leave a hole (h⁺) or an electron (e⁻) to the crystal. At a given Fermi level each has its own stable charge, and electrons come and go at that level. A neutral defect is the lowest of its neutral state and its charged ones with their carriers given to the crystal, at the band's edge or self-trapped. Each charge has the lowest sites, shape and spin that were found for it, so a level may join states on unlike sites. Levels are thermodynamic. Stable charges, structures and unlabelled values are HSE06's. A level at or just beyond an edge is of a localised state, and may lie inside the real gap, above all where HSE06's is too narrow. Another functional's values are for the same charges, from its own valence band, and may lie outside its own gap. They're left out where no such state was obtained in it, or its lowest isn't counted. A state isn't counted if a carrier has over 30% of its weight spread on the far half of the atoms, so shallow, hydrogen-like levels are missing, and such a donor or acceptor shows as charged across the gap. Nor is one in which the host breaks down at an extreme charge, by joining its anions with more holes than the parts bring or by further atoms leaving their sites, though most that have a milder charge's shape do count, as do most pairs with v_O at +2. Such states weren't searched in full. A state's energy is its cell's less the perfect cell's, with its electrons exchanged at the valence band's top and no reservoir for its atoms. Its nearest atoms are in Å from its middle. An atom's moment is the spin in its share of the cell, which can be a neighbour's dangling bond's. A small v is a vacancy.", "notes_with_values_in_HSE06_unless_they_name_another_method": ["Some of these results are doubtful; see the notes after them."], "band_gap_eV": {"HSE06": 5.6, "PBE0": 6.32, "r2SCAN": 4.88}, "binding_energies": {"at_fixed_charge": [{"reaction": "Li_Al(0) + Ti_Al(+1) → Li_Al–Ti_Al(+1)", "binding_eV": {"HSE06": 0.38, "PBE0": 0.39, "r2SCAN": 0.39, "r2SCAN_in_the_large_cell": 0.37}}, {"reaction": "Li_Al(-1) + Ti_Al(+1) → Li_Al–Ti_Al(0)", "binding_eV": {"HSE06": 0.87, "PBE0": 0.88, "r2SCAN": 0.86, "r2SCAN_in_the_large_cell": 0.85}}, {"reaction": "Li_Al(-2) + Ti_Al(+1) → Li_Al–Ti_Al(-1)", "binding_eV": {"HSE06": 1.36, "PBE0": 1.36, "r2SCAN": 1.35, "r2SCAN_in_the_large_cell": 1.35}}, {"reaction": "Li_Al(-2) + Ti_Al(0) → Li_Al–Ti_Al(-2)", "binding_eV": {"HSE06": 0.34, "PBE0": 0.34, "r2SCAN": 0.36, "r2SCAN_in_the_large_cell": 0.39}}], "by_fermi_level_in_HSE06": [{"fermi_level": "the valence band's top", "reaction": "Li_Al(+1) + Ti_Al(+1) + e⁻ → Li_Al–Ti_Al(+1)", "doubt": "Undecided, since in HSE06 it would move by -0.5 eV with the rearranged states that aren't counted.", "binding_eV": {"HSE06": -0.1}}, {"fermi_level": "mid-gap", "reaction": "Li_Al(-2) + Ti_Al(+1) → Li_Al–Ti_Al(-1)", "binding_eV": {"HSE06": 1.36}}, {"fermi_level": "the conduction band's bottom", "reaction": "Li_Al(-2) + Ti_Al(-1) → Li_Al–Ti_Al(-2) + e⁻", "binding_eV": {"HSE06": -0.31}}], "between_neutral_defects_in_HSE06": {"binding_eV": {"HSE06": 3.34}, "with_their_carriers_in_the_crystal": []}, "further_apart_in_r2SCAN": {"charge": -1, "about": "Some pairings beyond nearest neighbours, on the nearest pair's kinds of site, each relaxed once at its spin, with no search. A negative energy means that it's bound more strongly.", "pairings": [{"sites_apart_Å": 4.37, "energy_above_the_nearest_pair_eV": {"r2SCAN": 0.49}}, {"sites_apart_Å": 4.37, "energy_above_the_nearest_pair_eV": {"r2SCAN": 0.51}}, {"sites_apart_Å": 4.37, "energy_above_the_nearest_pair_eV": {"r2SCAN": 0.52}}]}}, "stable_charges_in_HSE06": [1, 0, -1, -2], "charge_transition_levels": [{"transition": "(+1/0)", "above_valence_band_eV": {"HSE06": 0.61, "PBE0": 0.98, "r2SCAN": 0.15, "r2SCAN_in_the_large_cell": 0.15}, "below_conduction_band_in_HSE06_eV": 4.99}, {"transition": "(0/-1)", "above_valence_band_eV": {"HSE06": 1.33, "PBE0": 1.7, "r2SCAN": 0.86, "r2SCAN_in_the_large_cell": 0.86}, "below_conduction_band_in_HSE06_eV": 4.27}, {"transition": "(-1/-2)", "above_valence_band_eV": {"HSE06": 4.58, "PBE0": 4.95, "r2SCAN": 4.24, "r2SCAN_in_the_large_cell": 4.2}, "below_conduction_band_in_HSE06_eV": 1.02}], "parts_alone": {"Li_Al": {"stable_charges_in_HSE06": [1, 0, -1, -2], "charge_transition_levels": [{"transition": "(+1/0)", "above_valence_band_eV": {"HSE06": 0.48, "PBE0": 0.85, "r2SCAN": 0.08, "r2SCAN_in_the_large_cell": 0.07}, "below_conduction_band_in_HSE06_eV": 5.12}, {"transition": "(0/-1)", "above_valence_band_eV": {"HSE06": 1.1, "PBE0": 1.47, "r2SCAN": 0.63, "r2SCAN_in_the_large_cell": 0.63}, "below_conduction_band_in_HSE06_eV": 4.5}, {"transition": "(-1/-2)", "above_valence_band_eV": {"HSE06": 1.81, "PBE0": 2.18, "r2SCAN": 1.35, "r2SCAN_in_the_large_cell": 1.36}, "below_conduction_band_in_HSE06_eV": 3.79}]}, "Ti_Al": {"stable_charges_in_HSE06": [1, 0, -1], "charge_transition_levels": [{"transition": "(+1/0)", "above_valence_band_eV": {"HSE06": 3.56, "PBE0": 3.93, "r2SCAN": 3.25, "r2SCAN_in_the_large_cell": 3.25}, "below_conduction_band_in_HSE06_eV": 2.04}, {"transition": "(0/-1)", "above_valence_band_eV": {"HSE06": 4.95, "PBE0": 5.33, "r2SCAN": 4.4, "r2SCAN_in_the_large_cell": 4.38}, "below_conduction_band_in_HSE06_eV": 0.65}]}}, "states": [{"method": "HSE06", "charge": 3, "stable_for_fermi_levels_eV": null, "net_spin_μB": 0, "structure": "One Li lies on a 4-fold site of Al, with 4 N at 1.90 to 2.43 Å. One Ti lies on a 4-fold site of Al, with 4 N at 1.86 to 1.94 Å. Those two atoms are 2.84 Å apart.", "energy_eV": {"HSE06": -1622.028}, "of_which_Kumagai_Oba_correction_eV": 1.505}, {"method": "HSE06", "charge": 2, "stable_for_fermi_levels_eV": null, "net_spin_μB": 1, "structure": "One Ti lies on a 4-fold site of Al, with 4 N at 1.85 to 1.94 Å. One Li lies on a 4-fold site of Al, with 4 N at 1.92 to 2.33 Å. Those two atoms are 3.12 Å apart. Its largest moments, in μB, are 0.74 on N, 0.74 on N and -0.73 on N. With opposed moments it may be a broken-symmetry stand-in, in which case the true spin state and the gaps to other spins may differ.", "energy_eV": {"HSE06": -1624.274}, "of_which_Kumagai_Oba_correction_eV": 0.791}, {"method": "HSE06", "charge": 1, "stable_for_fermi_levels_eV": [0.0, 0.61], "net_spin_μB": 2, "structure": "One Ti lies on a 4-fold site of Al, with 4 N at 1.84 to 1.94 Å. One Li lies on a 4-fold site of Al, with 4 N at 1.91 to 2.28 Å. Those two atoms are 3.03 Å apart. Its largest moments, in μB, are 0.76 on N and 0.73 on N.", "energy_eV": {"HSE06": -1624.294}, "of_which_Kumagai_Oba_correction_eV": 0.197, "nearest_atoms": ["Ti -0.74 -1.32 0.06", "Li 0.74 1.32 -0.06", "N 0.83 -0.55 -0.51", "N -0.83 2.32 -0.49", "N -2.34 -0.40 -0.50", "N -0.76 -3.17 -0.49", "N -0.75 -1.33 2.00", "N 2.56 2.38 -0.56", "N 0.80 1.37 2.22"], "next_state_found": {"method": "HSE06", "higher_by_eV": {"HSE06": 0.0}, "net_spin_μB": 0, "structure": "One Ti lies on a 4-fold site of Al, with 4 N at 1.84 to 1.94 Å. One Li lies on a 4-fold site of Al, with 4 N at 1.89 to 2.30 Å. Those two atoms are 3.04 Å apart. Its largest moments, in μB, are 0.76 on N and -0.73 on N. With opposed moments it may be a broken-symmetry stand-in, in which case the true spin state and the gaps to other spins may differ."}}, {"method": "HSE06", "charge": 0, "stable_for_fermi_levels_eV": [0.61, 1.33], "net_spin_μB": 1, "structure": "One Ti lies on a 4-fold site of Al, with 4 N at 1.84 to 1.93 Å. One Li lies on a 4-fold site of Al, with 4 N at 1.94 to 2.34 Å. Those two atoms are 2.93 Å apart. Its largest moments, in μB, are 0.74 on N.", "energy_eV": {"HSE06": -1623.685}, "of_which_Kumagai_Oba_correction_eV": 0, "nearest_atoms": ["Ti -0.79 -0.46 -1.15", "Li 0.79 0.46 1.15", "N -0.90 -0.52 0.69", "N -2.38 0.47 -1.74", "N -0.78 -2.30 -1.74", "N 0.81 0.46 -1.72", "N 2.42 -0.52 0.76", "N 0.77 2.36 0.76", "N 0.77 0.44 3.48"], "next_state_found": {"method": "HSE06", "higher_by_eV": {"HSE06": 0.03}, "net_spin_μB": 1, "structure": "One Li lies on a 4-fold site of Al, with 4 N at 1.93 to 2.36 Å. One Ti lies on a 4-fold site of Al, with 4 N at 1.82 to 1.95 Å. Those two atoms are 3.12 Å apart. Its largest moments, in μB, are 0.74 on N."}}, {"method": "HSE06", "charge": -1, "stable_for_fermi_levels_eV": [1.33, 4.58], "net_spin_μB": 0, "structure": "One Ti lies on a 4-fold site of Al, with 4 N at 1.82 to 1.98 Å. One Li lies on a 4-fold site of Al, with 4 N at 1.99 to 2.13 Å. Those two atoms are 3.04 Å apart.", "energy_eV": {"HSE06": -1622.36}, "of_which_Kumagai_Oba_correction_eV": 0.189, "nearest_atoms": ["Ti 0.00 -0.90 1.23", "Li 0.00 0.90 -1.23", "N 0.00 0.89 0.90", "N 1.61 -1.83 0.72", "N -1.61 -1.83 0.72", "N 0.00 -0.94 3.20", "N -1.66 1.84 -1.78", "N 1.66 1.84 -1.78", "N 0.00 -1.05 -1.75"]}, {"method": "HSE06", "charge": -2, "stable_for_fermi_levels_eV": [4.58, 5.6], "net_spin_μB": 1, "structure": "One Ti lies on a 4-fold site of Al, with 4 N at 1.86 to 2.16 Å. One Li lies on a 4-fold site of Al, with 4 N at 1.99 to 2.08 Å. Those two atoms are 2.90 Å apart. Its largest moments, in μB, are 0.87 on Ti.", "energy_eV": {"HSE06": -1617.778}, "of_which_Kumagai_Oba_correction_eV": 0.781, "nearest_atoms": ["Ti 0.00 -0.88 1.15", "Li 0.00 0.88 -1.15", "N 0.00 0.96 0.93", "N -1.67 1.80 -1.74", "N 1.67 1.80 -1.74", "N 1.68 -1.94 0.74", "N -1.68 -1.94 0.74", "N 0.00 -1.10 -1.65", "N 0.00 -0.97 3.30"], "next_state_found": {"method": "HSE06", "higher_by_eV": {"HSE06": 0.12}, "net_spin_μB": 1, "structure": "One Ti lies on a 4-fold site of Al, with 4 N at 1.87 to 2.09 Å. One Li lies on a 4-fold site of Al, with 4 N at 2.01 to 2.05 Å. Those two atoms are 3.05 Å apart. Its largest moments, in μB, are 0.86 on Ti."}}, {"method": "HSE06", "charge": -3, "stable_for_fermi_levels_eV": null, "net_spin_μB": 2, "structure": "One Ti lies on a 4-fold site of Al, with 4 N at 1.99 to 2.29 Å. One Li lies on a 4-fold site of Al, with 4 N at 2.02 to 2.07 Å. Those two atoms are 2.90 Å apart. Its largest moments, in μB, are 1.50 on Ti.", "energy_eV": {"HSE06": -1611.506}, "of_which_Kumagai_Oba_correction_eV": 1.768}], "search": {"charges_tried": [-3, -2, -1, 0, 1, 2, 3], "r2SCAN_relaxations_in_the_small_cell": 361, "r2SCAN_relaxations_in_the_main_cell": 42, "HSE06_relaxations": 25}, "host_crystal": {"lattice": "relaxed in r²SCAN", "primitive_cell_Å": ["3.1066 0.0000 0.0000", "-1.5533 2.6904 0.0000", "0.0000 0.0000 4.9785"], "atoms_Å": ["Al 0.0000 1.7936 0.0010", "Al 1.5533 0.8968 2.4902", "N 0.0000 1.7936 1.9008", "N 1.5533 0.8968 4.3900"], "static_permittivity_in_r2SCAN_xx_yy_zz": [7.7, 7.7, 9.1], "supercells": {"small": {"atoms": 72, "nearest_image_Å": 9.6}, "main": {"atoms": 160, "nearest_image_Å": 12.4, "matrix": [[-4, 0, 0], [1, -2, 2], [2, 5, 0]], "k_point": [0.188, 0.145, 0.25]}, "large": {"atoms": 320, "nearest_image_Å": 15.9}}}, "notes_on_the_results": {"notes_with_values_in_HSE06_unless_they_name_another_method": ["Li_Al–Ti_Al(+1) has another spin within 0.1 eV, so its spin is undecided.", "Li_Al(+1) has another spin within 0.1 eV, so its spin is undecided.", "Li_Al(+3) has a state in which atoms of the host have joined or left their sites to take the further holes, which isn't counted. It would lie under the less positive charges for a Fermi level below 0.23 eV.", "Li_Al(+4) has a state in which atoms of the host have joined or left their sites to take the further holes, which isn't counted. It would lie under the less positive charges for a Fermi level below 0.09 eV."]}, "run_times": ["search of many r²SCAN relaxations, four at a time, in the small cell, 11 runs (72 atoms): 419 to 2,088 s each on 16 vCPUs (AMD EPYC, Intel Xeon).", "r²SCAN relaxation, in the main cell, 46 runs: 26 to 288 s each on 8 vCPUs (AMD EPYC, Intel Xeon).", "HSE06 band edges, in the primitive cell (4 atoms): 8 s on 32 vCPUs (AMD EPYC).", "r²SCAN band edges, in the primitive cell, 2 runs (4 atoms): 6 to 10 s each on 32 vCPUs (AMD EPYC).", "HSE06 relaxation, in the main cell, 26 runs: 5 to 15 s each on one H100.", "r²SCAN relaxation, in the large cell: 29 s on 32 vCPUs (AMD EPYC).", "r²SCAN relaxation, in the large cell, 5 runs: 5 to 9 s each on one H100.", "PBE0 relaxation, in the main cell, 6 runs: 4 to 9 s each on one H100.", "PBE0 band edges, in the primitive cell (4 atoms): 9 s on 32 vCPUs (AMD EPYC)."]}